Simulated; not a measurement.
{"material": "Ni₂Ga₃ on BAs(001)", "family": "metallic compounds on III–V and II–VI semiconductors", "design": {"semiconductor": "BAs", "face": "(001)", "contact": "Ni2Ga3"}, "name": "Ni₂Ga₃ on BAs(001)", "semiconductor": "BAs", "semiconductor_face": "(001)", "contact": "Ni2Ga3", "contact_structure": "relaxed from COD 7221118", "contact_space_group": "P-3m1", "spin": "none, so any magnetic order is left out", "terminating_element": null, "segregated_element": null, "method": "Periodic cells of alternating semiconductor and contact, each with two interfaces and its own orientation of the contact, which takes the strain. The learned potential PET-MAD chose each cell's endings and arrangement. Our DFT code then relaxed all but the semiconductor's middle in r²SCAN (PAW, 480 eV). A barrier joins r²SCAN's Fermi level to the bulk's HSE06 band edges through the electrostatic potential in that middle, with spin–orbit coupling in the valence edge. It and the interface energy are means of the cell's two interfaces. The interface energy is against the bulk semiconductor and the strained contact, whose strain energy is the learned potential's, at the chemical potentials given, which are in the middle of any range that is left free, and against the pure element for any added atoms. That with no reservoir has each cell at the potentials that favour it least, of those that the two crystals allow. A relaxation has settled once its forces are under 0.12 eV/Å and the next step promises under 0.03 eV, or once they are under 0.35 eV/Å and two steps have gained under 0.03 eV.", "check_against_measurements": {"summary": "This method failed its comparison with measurements on such contacts. Against 47 published barriers of cleanly laid contacts on III–V crystals, nearly all pure metals and two on an antimony-covered face, it was 0.30 eV off (root mean square), and 0.19 eV too low on average. The difference between two contacts on one crystal was 0.22 eV off, which is worse than the 0.17 eV of predicting none, though the difference between two semiconductors under one metal did beat that. These compounds, the ordered alloys and interface energies are unchecked. So these values are this method's, and aren't known to be a real contact's.", "properties": {}}, "notes": ["with one cell, the barrier is that of the arrangement found, and another search could give a different one", "arsenic's chemical potential is against its layers as r²SCAN relaxed them, which lie much further apart than in grey arsenic", "every interface is clean and at 0 K; the search lets the outer 3 to 4 Å of each crystal mix, which for a reactive metal can take up most or all of the contact, as that may be only 11 Å thick", "the search is short and can miss the lowest arrangement, and the barriers have no image lowering or band bending", "the k-mesh is shifted to leave out the zone's centre, so states at a band's very edge aren't sampled; a negative barrier means that the Fermi level lies in the band, and its size is rough", "VASP supplied the band edges' small steps from the k-mesh to the true extrema, and the spin–orbit shift"], "caution": "Some of these results are doubtful; see the notes after them.", "electron_barrier_eV": 1.48, "hole_barrier_eV": 0.28, "hse06_band_gap_eV": 1.76, "interface_energy_J_per_m2": 1.12, "interface_energy_with_no_reservoir_J_per_m2": 1.24, "values_are": "means over the cells", "cells_without_a_result": 0, "barrier_standard_error_eV": 0.14, "barrier_standard_error_is": "from the 0.14 eV by which such a contact's cells usually scatter", "chemical_potentials_against_the_elements_eV": {"B": -0.1, "As": -0.1, "Ni": -0.53, "Ga": -0.35}, "cells": [{"contact_face": "(0001)", "contact_strains_percent": [1.0, -2.8], "area_angstrom2": 68.7, "formula": "As60B54Ga49Ni32", "electron_barrier_eV": 1.48, "hole_barrier_eV": 0.28, "interface_energy_J_per_m2": 1.12, "rough_electron_barriers_at_the_semiconductors_upper_and_lower_faces_from_the_field_in_its_middle_eV": [1.34, 1.62], "k_mesh": [4, 4, 1], "largest_force_eV_per_angstrom": 0.047, "relaxation_settled": true, "thickest_mixed_layer_angstrom": 0.0, "contact_atoms": 81, "contact_atoms_over_3.6_angstrom_from_the_semiconductors": 61, "structure_from_the_learned_potential": {"lattice_angstrom": [[-6.769, 0.0, 0.0], [-3.384, -10.154, 0.0], [-0.036, -3.928, 39.799]], "species": ["Ga", "Ga", "Ga", "Ga", "Ga", "Ni", "Ga", "Ga", "Ga", "Ga", "Ga", "Ni", "Ni", "Ni", "Ni", "Ga", "Ga", "Ga", "Ga", "As", "As", "As", "As", "As", "As", "B", "B", "B", "B", "B", "B", "As", "As", "As", "As", "As", "As", "B", "B", "B", "B", "B", "B", "As", "As", "As", "As", "As", "As", "B", "B", "B", "B", "B", "B", "As", "As", "As", "As", "As", "As", "B", "B", "B", "B", "B", "B", "As", "As", "As", "As", "As", "As", "B", "B", "B", "B", "B", "B", "As", "As", "As", "As", "As", "As", "B", "B", "B", "B", "B", "B", "As", "As", "As", "As", "As", "As", "B", "B", "B", "B", "B", "B", "As", "As", "As", "As", "As", "As", "B", "B", "B", "B", "B", "B", "As", "As", "As", "As", "As", "As", "B", "B", "B", "B", "B", "B", "As", "As", "As", "As", "As", "As", "Ni", "Ni", "Ga", "Ga", "Ga", "Ga", "Ga", "Ni", "Ni", "Ni", "Ni", "Ni", "Ga", "Ga", "Ga", "Ga", "Ga", "Ga", "Ga", "Ga", "Ga", "Ga", "Ni", "Ni", "Ni", "Ni", "Ni", "Ga", "Ga", "Ga", "Ga", "Ga", "Ni", "Ni", "Ni", "Ni", "Ni", "Ga", "Ga", "Ga", "Ga", "Ga", "Ga", "Ga", "Ga", "Ga", "Ga", "Ni", "Ni", "Ni", "Ni", "Ni", "Ga", "Ga", "Ga", "Ga", "Ga", "Ni", "Ni", "Ni", "Ni", "Ni"], "cartesian_positions_angstrom": [[-4.631, -3.789, -16.129], [-8.013, -9.751, -16.126], [-4.656, -7.798, -16.12], [-8.041, -5.739, -16.124], [-1.384, -1.692, -16.089], [-5.822, -1.692, -15.474], [-6.94, -7.76, -14.671], [-3.556, -5.777, -14.67], [-6.961, -3.716, -14.659], [-3.577, -9.822, -14.658], [-3.523, -1.692, -14.632], [-4.726, -3.549, -13.729], [-8.111, -9.989, -13.727], [-4.686, -7.778, -13.723], [-8.073, -5.76, -13.722], [-2.391, -3.679, -13.391], [-5.776, -9.859, -13.391], [-9.132, -7.949, -13.238], [-5.747, -5.589, -13.237], [-5.028, -6.999, -11.432], [-8.413, -6.539, -11.432], [-5.043, -2.972, -11.423], [-5.045, -0.407, -11.421], [-1.713, -2.917, -11.197], [-1.715, -0.46, -11.194], [-3.358, -6.689, -10.266], [-6.742, -6.845, -10.266], [-6.721, -3.303, -10.181], [-6.722, -0.078, -10.18], [-3.429, -0.108, -10.1], [-3.427, -3.272, -10.1], [-6.733, -5.084, -9.07], [-3.351, -8.448, -9.069], [-6.792, -8.493, -9.02], [-3.406, -5.039, -9.02], [-6.739, -1.69, -8.87], [-3.425, -1.69, -8.81], [-5.065, -8.466, -7.843], [-8.448, -5.068, -7.844], [-8.466, -8.47, -7.805], [-5.08, -5.063, -7.805], [-1.686, -1.69, -7.707], [-5.093, -1.69, -7.656], [-5.075, -6.77, -6.622], [-8.459, -6.762, -6.622], [-5.066, -10.126, -6.574], [-1.681, -3.408, -6.574], [-8.471, -10.124, -6.545], [-5.086, -3.408, -6.545], [-6.768, -6.77, -5.41], [-6.774, -3.402, -5.362], [-3.384, -6.766, -5.41], [-3.38, -3.401, -5.376], [-3.38, 0.019, -5.376], [-6.774, 0.02, -5.362], [-6.77, -5.089, -4.185], [-6.771, -1.691, -4.186], [-3.383, -5.085, -4.188], [-3.38, -1.69, -4.194], [-6.767, -8.45, -4.188], [-3.385, -8.446, -4.185], [-5.077, -8.461, -2.992], [-5.077, -5.077, -2.992], [-8.461, -8.461, -2.992], [-8.461, -5.077, -2.992], [-1.692, -1.692, -2.992], [-5.077, -1.692, -2.992], [-5.077, -6.769, -1.795], [-5.077, -3.384, -1.795], [-8.461, -6.769, -1.795], [-1.692, -3.384, -1.795], [-5.077, -10.154, -1.795], [-8.461, -10.154, -1.795], [-6.769, 0.0, -0.598], [-3.384, -6.769, -0.598], [-3.384, 0.0, -0.598], [-6.769, -6.769, -0.598], [-6.769, -3.384, -0.598], [-3.384, -3.384, -0.598], [-3.384, -8.461, 0.598], [-3.384, -5.077, 0.598], [-6.769, -8.461, 0.598], [-6.769, -5.077, 0.598], [-6.769, -1.692, 0.598], [-3.384, -1.692, 0.598], [-5.077, -1.692, 1.795], [-8.461, -8.461, 1.795], [-1.692, -1.692, 1.795], [-5.077, -8.461, 1.795], [-5.077, -5.077, 1.795], [-8.461, -5.077, 1.795], [-5.077, 0.0, 2.992], [-8.461, -6.769, 2.992], [-1.692, 0.0, 2.992], [-5.077, -6.769, 2.992], [-5.077, -3.384, 2.992], [-1.692, -3.384, 2.992], [-3.384, -3.384, 4.183], [-3.387, -0.002, 4.181], [-6.77, -3.379, 4.195], [-6.767, -0.014, 4.191], [-3.383, -6.776, 4.184], [-6.772, -6.761, 4.187], [-3.396, -1.691, 5.379], [-6.775, -8.458, 5.366], [-6.766, -1.696, 5.414], [-3.378, -8.476, 5.375], [-3.375, -5.079, 5.371], [-6.777, -5.066, 5.393], [-5.083, -8.466, 6.543], [-5.061, -5.052, 6.55], [-1.723, -1.71, 6.576], [-8.454, -8.471, 6.576], [-1.707, -5.098, 6.604], [-5.056, -1.679, 6.623], [-5.058, -6.751, 7.694], [-1.733, -0.009, 7.744], [-1.739, -3.4, 7.799], [-5.04, -3.388, 7.799], [-8.465, -6.818, 7.805], [-8.439, -10.11, 7.831], [-6.769, -3.385, 8.904], [-3.427, -10.138, 8.914], [-6.703, -6.773, 8.911], [-3.434, -6.803, 8.96], [-6.745, -10.122, 9.075], [-3.399, -3.408, 9.116], [-6.841, -1.691, 10.011], [-6.8, -5.077, 10.016], [-3.775, -8.492, 10.116], [-6.353, -8.367, 10.244], [-3.343, -5.192, 10.293], [-3.315, -1.667, 10.334], [-8.266, -5.53, 11.649], [-1.488, -1.575, 11.73], [-9.311, -7.719, 12.219], [-5.883, -5.549, 12.291], [-5.899, -1.595, 12.305], [-2.505, -3.577, 12.54], [-5.887, -9.701, 12.549], [-6.991, -7.674, 12.679], [-3.65, -5.618, 12.802], [-3.678, -1.577, 12.824], [-3.626, -9.705, 12.986], [-7.036, -3.591, 13.059], [-4.718, -7.615, 13.804], [-8.168, -9.694, 13.818], [-4.784, -3.592, 13.858], [-8.095, -5.691, 13.986], [-1.302, -1.568, 14.073], [-3.665, -5.616, 15.277], [-7.006, -3.619, 15.396], [-3.666, -1.563, 15.296], [-3.634, -9.633, 15.351], [-6.998, -7.711, 15.244], [-8.146, -5.656, 16.35], [-4.74, -3.593, 16.351], [-1.378, -1.553, 16.41], [-8.128, -9.679, 16.32], [-4.767, -7.637, 16.313], [-9.264, -7.664, 17.048], [-5.874, -5.622, 17.06], [-2.485, -3.601, 17.068], [-5.864, -1.559, 17.059], [-5.874, -9.672, 17.065], [-3.606, -5.63, 17.746], [-6.987, -3.594, 17.792], [-3.601, -1.557, 17.765], [-3.6, -9.686, 17.772], [-6.993, -7.652, 17.747], [-8.103, -5.63, 18.798], [-4.711, -3.591, 18.801], [-1.33, -1.56, 18.831], [-8.099, -9.684, 18.796], [-4.72, -7.655, 18.786], [-3.624, -5.625, 20.171], [-7.012, -3.587, 20.2], [-3.628, -1.554, 20.183], [-3.622, -9.68, 20.184], [-7.014, -7.665, 20.18], [-8.145, -5.625, 21.204], [-4.721, -3.578, 21.211], [-1.355, -1.547, 21.239], [-8.122, -9.691, 21.227], [-4.728, -7.664, 21.203], [-9.228, -7.651, 21.933], [-5.854, -5.621, 21.8], [-2.455, -3.592, 21.935], [-5.861, -1.568, 21.961], [-5.863, -9.672, 21.961], [-3.61, -5.622, 22.65], [-6.952, -3.639, 22.661], [-3.583, -1.569, 22.632], [-3.583, -9.673, 22.63], [-6.954, -7.604, 22.656]]}, "structure_relaxed_in_r2scan": {"lattice_angstrom": [[-6.769, 0.0, 0.0], [-3.384, -10.154, 0.0], [-0.064, -3.924, 39.88]], "species": ["Ga", "Ga", "Ga", "Ga", "Ga", "Ni", "Ga", "Ga", "Ga", "Ga", "Ga", "Ni", "Ni", "Ni", "Ni", "Ga", "Ga", "Ga", "Ga", "As", "As", "As", "As", "As", "As", "B", "B", "B", "B", "B", "B", "As", "As", "As", "As", "As", "As", "B", "B", "B", "B", "B", "B", "As", "As", "As", "As", "As", "As", "B", "B", "B", "B", "B", "B", "As", "As", "As", "As", "As", "As", "B", "B", "B", "B", "B", "B", "As", "As", "As", "As", "As", "As", "B", "B", "B", "B", "B", "B", "As", "As", "As", "As", "As", "As", "B", "B", "B", "B", "B", "B", "As", "As", "As", "As", "As", "As", "B", "B", "B", "B", "B", "B", "As", "As", "As", "As", "As", "As", "B", "B", "B", "B", "B", "B", "As", "As", "As", "As", "As", "As", "B", "B", "B", "B", "B", "B", "As", "As", "As", "As", "As", "As", "Ni", "Ni", "Ga", "Ga", "Ga", "Ga", "Ga", "Ni", "Ni", "Ni", "Ni", "Ni", "Ga", "Ga", "Ga", "Ga", "Ga", "Ga", "Ga", "Ga", "Ga", "Ga", "Ni", "Ni", "Ni", "Ni", "Ni", "Ga", "Ga", "Ga", "Ga", "Ga", "Ni", "Ni", "Ni", "Ni", "Ni", "Ga", "Ga", "Ga", "Ga", "Ga", "Ga", "Ga", "Ga", "Ga", "Ga", "Ni", "Ni", "Ni", "Ni", "Ni", "Ga", "Ga", "Ga", "Ga", "Ga", "Ni", "Ni", "Ni", "Ni", "Ni"], "cartesian_positions_angstrom": [[-4.609, -3.79, -16.157], [-7.974, -9.757, -16.155], [-4.642, -7.796, -16.138], [-8.015, -5.752, -16.147], [-1.373, -1.708, -16.122], [-5.814, -1.681, -15.577], [-6.942, -7.755, -14.701], [-3.558, -5.768, -14.707], [-6.962, -3.693, -14.674], [-3.571, -9.84, -14.671], [-3.483, -1.695, -14.67], [-4.741, -3.522, -13.758], [-8.11, -10.013, -13.756], [-4.659, -7.772, -13.752], [-8.054, -5.766, -13.76], [-2.398, -3.698, -13.403], [-5.777, -9.847, -13.402], [-9.104, -7.986, -13.192], [-5.728, -5.569, -13.211], [-5.032, -7.005, -11.421], [-8.42, -6.532, -11.419], [-5.056, -2.976, -11.421], [-5.052, -0.401, -11.418], [-1.732, -2.945, -11.198], [-1.729, -0.438, -11.196], [-3.36, -6.696, -10.246], [-6.743, -6.836, -10.248], [-6.727, -3.309, -10.189], [-6.725, -0.072, -10.187], [-3.436, -0.101, -10.105], [-3.44, -3.279, -10.108], [-6.737, -5.076, -9.059], [-3.353, -8.458, -9.059], [-6.792, -8.498, -9.016], [-3.41, -5.035, -9.017], [-6.747, -1.691, -8.88], [-3.434, -1.691, -8.823], [-5.067, -8.469, -7.838], [-8.453, -5.066, -7.839], [-8.466, -8.474, -7.8], [-5.082, -5.06, -7.799], [-1.692, -1.691, -7.716], [-5.099, -1.691, -7.661], [-5.076, -6.771, -6.624], [-8.461, -6.764, -6.625], [-5.07, -10.131, -6.575], [-1.685, -3.405, -6.575], [-8.474, -10.129, -6.546], [-5.09, -3.406, -6.545], [-6.769, -6.77, -5.41], [-6.776, -3.4, -5.363], [-3.384, -6.766, -5.411], [-3.382, -3.399, -5.376], [-3.382, 0.016, -5.376], [-6.776, 0.018, -5.363], [-6.771, -5.088, -4.187], [-6.773, -1.691, -4.186], [-3.384, -5.085, -4.19], [-3.381, -1.692, -4.192], [-6.768, -8.452, -4.19], [-3.386, -8.448, -4.187], [-5.077, -8.461, -2.992], [-5.077, -5.077, -2.992], [-8.461, -8.461, -2.992], [-8.461, -5.077, -2.992], [-1.692, -1.692, -2.992], [-5.077, -1.692, -2.992], [-5.077, -6.769, -1.795], [-5.077, -3.384, -1.795], [-8.461, -6.769, -1.795], [-1.692, -3.384, -1.795], [-5.077, -10.154, -1.795], [-8.461, -10.154, -1.795], [-6.769, 0.0, -0.598], [-3.384, -6.769, -0.598], [-3.384, 0.0, -0.598], [-6.769, -6.769, -0.598], [-6.769, -3.384, -0.598], [-3.384, -3.384, -0.598], [-3.384, -8.461, 0.598], [-3.384, -5.077, 0.598], [-6.769, -8.461, 0.598], [-6.769, -5.077, 0.598], [-6.769, -1.692, 0.598], [-3.384, -1.692, 0.598], [-5.077, -1.692, 1.795], [-8.461, -8.461, 1.795], [-1.692, -1.692, 1.795], [-5.077, -8.461, 1.795], [-5.077, -5.077, 1.795], [-8.461, -5.077, 1.795], [-5.077, 0.0, 2.992], [-8.461, -6.769, 2.992], [-1.692, 0.0, 2.992], [-5.077, -6.769, 2.992], [-5.077, -3.384, 2.992], [-1.692, -3.384, 2.992], [-3.384, -3.385, 4.182], [-3.387, -0.001, 4.182], [-6.769, -3.38, 4.193], [-6.766, -0.012, 4.189], [-3.383, -6.776, 4.184], [-6.771, -6.761, 4.186], [-3.394, -1.693, 5.376], [-6.772, -8.458, 5.363], [-6.763, -1.698, 5.407], [-3.378, -8.478, 5.371], [-3.375, -5.079, 5.37], [-6.774, -5.065, 5.388], [-5.08, -8.47, 6.537], [-5.062, -5.05, 6.549], [-1.717, -1.714, 6.568], [-8.453, -8.47, 6.566], [-1.703, -5.094, 6.595], [-5.055, -1.68, 6.62], [-5.057, -6.752, 7.684], [-1.719, -0.015, 7.73], [-1.726, -3.399, 7.789], [-5.043, -3.389, 7.802], [-8.457, -6.814, 7.782], [-8.435, -10.116, 7.816], [-6.776, -3.386, 8.922], [-3.423, -10.137, 8.911], [-6.702, -6.777, 8.901], [-3.425, -6.795, 8.941], [-6.73, -10.126, 9.058], [-3.385, -3.407, 9.112], [-6.797, -1.68, 10.021], [-6.764, -5.095, 10.021], [-3.755, -8.475, 10.084], [-6.345, -8.385, 10.2], [-3.308, -5.188, 10.261], [-3.287, -1.669, 10.307], [-8.269, -5.55, 11.657], [-1.486, -1.576, 11.737], [-9.329, -7.72, 12.226], [-5.908, -5.545, 12.323], [-5.91, -1.587, 12.341], [-2.512, -3.582, 12.532], [-5.883, -9.69, 12.532], [-7.013, -7.673, 12.707], [-3.662, -5.614, 12.794], [-3.672, -1.573, 12.818], [-3.63, -9.714, 13.023], [-7.042, -3.584, 13.074], [-4.726, -7.619, 13.813], [-8.155, -9.688, 13.814], [-4.776, -3.592, 13.847], [-8.108, -5.688, 13.987], [-1.316, -1.576, 14.082], [-3.68, -5.607, 15.281], [-7.013, -3.613, 15.403], [-3.679, -1.543, 15.298], [-3.643, -9.628, 15.37], [-7.008, -7.698, 15.26], [-8.159, -5.662, 16.359], [-4.746, -3.593, 16.349], [-1.391, -1.555, 16.429], [-8.134, -9.68, 16.331], [-4.778, -7.631, 16.327], [-9.269, -7.666, 17.064], [-5.883, -5.617, 17.088], [-2.49, -3.6, 17.078], [-5.871, -1.558, 17.076], [-5.878, -9.671, 17.081], [-3.609, -5.626, 17.762], [-6.989, -3.586, 17.813], [-3.608, -1.552, 17.789], [-3.602, -9.677, 17.805], [-6.996, -7.654, 17.779], [-8.098, -5.636, 18.813], [-4.709, -3.594, 18.814], [-1.33, -1.563, 18.854], [-8.101, -9.69, 18.82], [-4.715, -7.658, 18.804], [-3.629, -5.608, 20.192], [-7.013, -3.58, 20.223], [-3.635, -1.545, 20.214], [-3.626, -9.673, 20.218], [-7.013, -7.656, 20.211], [-8.153, -5.624, 21.23], [-4.728, -3.576, 21.238], [-1.354, -1.551, 21.283], [-8.119, -9.689, 21.269], [-4.726, -7.66, 21.23], [-9.23, -7.647, 21.961], [-5.859, -5.62, 21.83], [-2.46, -3.59, 21.963], [-5.866, -1.561, 22.016], [-5.862, -9.671, 22.013], [-3.619, -5.616, 22.673], [-6.954, -3.639, 22.696], [-3.591, -1.567, 22.661], [-3.587, -9.658, 22.661], [-6.954, -7.595, 22.682]]}}], "notes_on_the_results": {"notes": ["in cell 1 the two interfaces together are rich in the semiconductor's anions, as the search could choose among a face's endings and add atoms; a real contact with fewer to draw on could have another barrier", "at hole barriers under 0.23 eV the Fermi level is inside r²SCAN's own valence band, whose holes may hold the barrier up", "the search could add or remove atoms at the chemical potentials given, as if from a reservoir, and the interface energy includes what that gained; had the two crystals been their only source, with pure elements left over, the same cells would give 1.24 J/m², or less if those elements reacted in turn"]}, "run_times": ["structure search with the learned potential PET-MAD (195 atoms): 1,173 s on 16 vCPUs (AMD EPYC).", "r²SCAN relaxation in our DFT code (195 atoms): 246 s on 16 vCPUs (Intel Xeon).", "r²SCAN single point in our DFT code (195 atoms): 579 s on 60 vCPUs (AMD EPYC)."]}